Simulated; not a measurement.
{"film": "amorphous In–Ga–Zn oxide (In:Ga:Zn = 4:2:3)", "defect": "an oxygen vacancy", "method": "Plane-wave PAW DFT in VASP 6.6.1, with the potentials In_d, Ga_d_GW, Zn, O and H, at 450 eV, in a periodic amorphous cell of about 72 metal atoms, made self-consistent at the one k-point (¼, ¼, ¼). Each run begins with a rough one in PBEsol, which in a charged cell gives a BRMIX warning, as it starts from neutral atoms. Every run is a single point at a structure that r²SCAN relaxed in our DFT code, in a cell that a learned potential had quenched. A defect's structure is a minimum from a search about one site. It needn't be the lowest there, nor its charge the stable one. The cell has one defect for about 100 O, and a uniform background cancels any charge. Its O are matched to the perfect film's by the least movement, which also names any vacant site, and a distance from the defect is from the nearest of that site and its H. r²SCAN and LAK are meta-GGAs, and HSE06 is a screened hybrid. A hyperfine coupling, as ESR or ENDOR sees it, is between the cell's one unpaired electron and a nucleus, with the atoms at rest, scalar relativity and no spin–orbit coupling. It has an isotropic (Fermi contact) part and a dipolar one, and its principal values include both. The core's polarisation is included for O, and left out for the metals. The nuclear g-factors are 5.586 for ¹H, −0.758 for ¹⁷O, 1.231 for ¹¹⁵In, 1.344 for ⁶⁹Ga and 0.350 for ⁶⁷Zn, from PySCF's table. An atom's spin is that within its own sphere, so the atoms' spins add up to less than one, and H's small sphere holds only about 37% of a neutral H atom's. The spread is the share of the atoms over which the spin lies, by the participation ratio of their spins' sizes. The pattern's standard deviation is that in field of all the ESR lines together, resolved splittings included, from the couplings of all the cell's In, Ga and H, taken as those isotopes, over all directions, at a g of 2 and in a much greater field. It isn't one line's width, and where one nucleus gives most of it, ESR may see separate lines. In, Ga and Zn count as bonded to O within 2.65, 2.35 and 2.5 Å, and to H within 2.45, 2.2 and 2.25, and H to O within 1.3.", "film's_making": "The film is modelled by 6 cubic, periodic and stoichiometric cells of 168 atoms, with no surface and no hydrogen of their own. A learned potential cooled each from a melt, at 10 K/ps from 1,900 to 700 K, at no pressure. 2 more of this film's cells were dropped for beginning to crystallise. r²SCAN relaxed the cells to zero pressure, though a cube keeps a shear stress of about 1 GPa, and aged them: it put a vacancy (neutral, and +2) or a proton at each O, or a hydride beside each metal atom, relaxed, undid that and relaxed again, and kept any form that was over 0.04 eV lower with no O–O or metal–metal bond. A wider search can still find lower ones. A sputtered or ALD film isn't made so, and its structure may differ.", "known_errors": "Such a form is almost never the stable one, and many sites have none. Of about 2,100, 99% lay over the mean of the two neighbouring charges in HSE06, and a neutral H atom by 1.7 to 3.2 eV. In eight small radicals in r²SCAN, each element's largest principal values were on average within 3% of those of PySCF with all electrons. In another, whose spin lies in a p orbital of O, r²SCAN's isotropic part there was 50% too large, and HSE06's 4%. At a Zn with spin in its d shell, the core's term that is left out can exceed the isotropic coupling. In six defects' cells in r²SCAN, four k-points moved the largest isotropic coupling by at most 3%, though in three the gap closed, so a larger cell, which wasn't tried, might not hold the electron so. LAK's and HSE06's values are at r²SCAN's structure, and would differ at their own. No second code has repeated a film.", "lab_check": "Against the largest principal values at ten nuclei, of interstitial Zn in ZnSe, H in CaF₂, muonium in MgO and the radicals ZnH, GaO and InO, HSE06's median miss was 5%, with eight within 30%, which passes our bars of 15% and three quarters. r²SCAN's was 5%, and LAK's 6%. But the only Ga and In among them, in GaO and InO, were 46 and 68% too small in HSE06, 30 and 44% in r²SCAN, and 10 and 12% in LAK. We found no measured coupling of a vacancy, or in a film.", "series": "Hyperfine couplings: oxygen vacancies in amorphous In–Ga–Zn oxide (In:Ga:Zn = 4:2:3)", "cell": {"name": "cell 4, site 80, from a later search", "atoms_with_no_defect": "In32 Ga16 Zn24 O96", "side_Å": 12.96, "film's_density_g/cm³": 6.04}, "charge": "+1", "metals_about_the_vacant_site_in_the_perfect_film": "In3Zn", "atoms_within_4_Å_of_the_defect_or_described_below,_by_their_numbers_in_this_cell,_xyz_in_Å": "the vacant site: 0.00 0.00 0.00; Zn 64: 0.43 -0.14 1.98; In 28: -1.71 -1.08 -0.65; In 7: 1.52 -1.74 -0.82; O 128: 2.33 -0.83 0.96; O 149: -1.47 0.80 2.21; O 138: 1.66 2.24 0.07; O 114: -0.36 -2.77 -0.62; O 75: -1.50 1.56 -1.96; O 116: 1.04 -0.76 -2.63; In 12: -0.22 2.88 -0.91; O 150: -3.21 0.26 -0.18; O 127: -2.36 -1.82 1.44; O 163: 0.53 -1.82 3.00; Zn 60: -3.14 -0.03 1.77; O 100: -0.42 3.45 1.14; O 112: 0.88 1.24 3.32; Zn 69: 1.25 1.00 -3.33; In 30: 1.56 2.83 2.08; Zn 68: -2.07 2.72 1.78; O 148: 0.81 2.81 -2.69; In 26: -0.88 -4.85 0.31", "about_this_form": ["In r²SCAN this form's highest filled level lies over the conduction edge or within 0.6 eV of it, so in a larger cell the band may take its electrons."], "electrons": "one more than O²⁻, OH⁻, H⁻ and H₂ need", "spin's_spread": {"r²SCAN": 0.091, "LAK": 0.078, "HSE06": 0.065}, "atom_with_the_most_spin_in_its_sphere": {"r²SCAN": "In 28", "LAK": "In 28", "HSE06": "In 28"}, "nuclei,_which_are_any_H_and_the_atoms_with_the_most_spin_or_contact_density": [{"nucleus": "¹¹⁵In of atom 28", "neighbours": "O at 2.06, 2.17, 2.18 and 2.31 Å; nearest metal Zn at 3.01 Å", "from_the_defect_Å": 2.12, "in_the_perfect_film": "O at 2.07, 2.12, 2.18, 2.19 and 2.29 Å; nearest metal Zn at 3.01 Å", "moved_from_there_Å": 0.03, "spin_in_s,_p_and_d": {"r²SCAN": "0.077 0.041 0.008", "LAK": "0.083 0.048 0.007", "HSE06": "0.095 0.043 0.009"}, "isotropic_coupling_MHz": {"r²SCAN": 2397, "LAK": 2436, "HSE06": 2729}, "principal_values_MHz": {"r²SCAN": [2352, 2356, 2484], "LAK": [2384, 2388, 2538], "HSE06": [2677, 2681, 2827]}}, {"nucleus": "¹⁷O of atom 114", "neighbours_(and_how_many_O_each_metal_has)": "In at 2.16 Å (5 O), In at 2.17 Å (4 O), In at 2.25 Å (6 O), In at 2.33 Å (6 O)", "from_the_defect_Å": 2.86, "in_the_perfect_film": "In at 2.19 Å (5 O), In at 2.21 Å (6 O), In at 2.21 Å (6 O), In at 2.28 Å (6 O)", "moved_from_there_Å": 0.03, "spin_in_s,_p_and_d": {"r²SCAN": "0.010 0.055 0.000", "LAK": "0.010 0.061 0.000", "HSE06": "0.012 0.058 0.000"}, "isotropic_coupling_MHz": {"r²SCAN": -92, "LAK": -95, "HSE06": -106}, "principal_values_MHz": {"r²SCAN": [-81, -81, -114], "LAK": [-84, -84, -116], "HSE06": [-94, -94, -131]}}, {"nucleus": "⁶⁷Zn of atom 64", "neighbours": "O at 1.97, 1.98, 2.13 and 2.27 Å; nearest metal In at 3.04 Å", "from_the_defect_Å": 2.03, "in_the_perfect_film": "O at 1.94, 2.00, 2.02 and 2.14 Å; nearest metal In at 3.04 Å", "moved_from_there_Å": 0.17, "spin_in_s,_p_and_d": {"r²SCAN": "0.024 0.014 0.002", "LAK": "0.024 0.014 0.003", "HSE06": "0.025 0.015 0.002"}, "isotropic_coupling_MHz": {"r²SCAN": 113, "LAK": 108, "HSE06": 111}, "principal_values_MHz": {"r²SCAN": [109, 111, 118], "LAK": [104, 105, 114], "HSE06": [107, 108, 116]}}, {"nucleus": "¹⁷O of atom 150", "neighbours_(and_how_many_O_each_metal_has)": "Zn at 1.98 Å (4 O), In at 2.06 Å (4 O), In at 2.18 Å (6 O), In at 2.20 Å (6 O)", "from_the_defect_Å": 3.22, "in_the_perfect_film": "Zn at 1.98 Å (4 O), In at 2.07 Å (5 O), In at 2.17 Å (6 O), In at 2.19 Å (6 O)", "moved_from_there_Å": 0.03, "spin_in_s,_p_and_d": {"r²SCAN": "0.004 0.033 0.000", "LAK": "0.004 0.036 0.000", "HSE06": "0.005 0.035 0.000"}, "isotropic_coupling_MHz": {"r²SCAN": -34.3, "LAK": -34.8, "HSE06": -39.1}, "principal_values_MHz": {"r²SCAN": [-27.6, -27.9, -47.3], "LAK": [-27.9, -28.3, -48.2], "HSE06": [-31.9, -32.0, -53.4]}}, {"nucleus": "¹¹⁵In of atom 7", "neighbours": "O at 2.10, 2.11, 2.16, 2.16 and 2.20 Å; nearest metal In at 3.02 Å", "from_the_defect_Å": 2.45, "in_the_perfect_film": "O at 2.13, 2.16, 2.17, 2.21, 2.24 and 2.28 Å; nearest metal In at 3.11 Å", "moved_from_there_Å": 0.19, "spin_in_s,_p_and_d": {"r²SCAN": "0.006 0.003 0.002", "LAK": "0.005 0.002 0.002", "HSE06": "0.008 0.004 0.002"}, "isotropic_coupling_MHz": {"r²SCAN": 202, "LAK": 155, "HSE06": 234}, "principal_values_MHz": {"r²SCAN": [194, 195, 216], "LAK": [147, 147, 172], "HSE06": [225, 225, 251]}}, {"nucleus": "¹¹⁵In of atom 26", "neighbours": "O at 2.13, 2.20, 2.21, 2.26, 2.26 and 2.33 Å; nearest metal Zn at 3.10 Å", "from_the_defect_Å": 4.94, "in_the_perfect_film": "O at 2.13, 2.21, 2.22, 2.28, 2.28 and 2.30 Å; nearest metal Zn at 3.09 Å", "moved_from_there_Å": 0.08, "spin_in_s,_p_and_d": {"r²SCAN": "0.007 0.003 0.001", "LAK": "0.006 0.003 0.001", "HSE06": "0.007 0.004 0.001"}, "isotropic_coupling_MHz": {"r²SCAN": 209, "LAK": 172, "HSE06": 204}, "principal_values_MHz": {"r²SCAN": [205, 206, 217], "LAK": [167, 168, 180], "HSE06": [200, 200, 214]}}], "ESR_pattern's_standard_deviation_mT": {"whole": {"r²SCAN": 250.1, "LAK": 252.6, "HSE06": 283.3}, "without_the_nucleus_that_adds_most": {"r²SCAN": 44.7, "LAK": 35.2, "HSE06": 42.9}}, "run_times": ["r²SCAN single point with spin, and hyperfine couplings, in VASP (167 atoms): 2,483 s on 16 vCPUs (AMD EPYC).", "LAK single point with spin, and hyperfine couplings, in VASP (167 atoms): 2,564 s on 16 vCPUs (Intel Xeon).", "HSE06 single point with spin, and hyperfine couplings, in VASP (167 atoms): 2,918 s on 32 vCPUs (AMD EPYC)."]}